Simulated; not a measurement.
{"material": "amorphous SiO₂/largely crystalline HfO₂ with an oxide layer of 75% V and 25% Sc", "family": "dipole layers between amorphous silica and largely crystalline hafnia", "design": {"dopant": "V", "codopant": "Sc", "share": 25}, "added_cations_1e14_per_cm2": {"Sc": 1.81, "V": 5.44}, "method": "Learned potentials made this structure. NEP89 quenched the two films, and PET-MAD relaxed them, and then, with every mass set to 25 u, melted the middle of the stack at 5000 K, held it at 3200 K for 4.5 ps, cooled it to 1400 K in 9 ps and then to 100 K, and relaxed it. r²SCAN at 500 eV (PAW, Γ point, dipole correction) then relaxed it for up to 12 steps, towards 0.12 eV/Å. Atoms tagged 0 stayed where the potentials put them, and those tagged 2 moved as one body. The undoped stacks' and crystalline oxides' values were calculated beforehand in the DFT code, with the same PAW files. A threshold shift is the vacuum step of a blank, which is the same stack with a layer of HfO₂, less this stack's.", "check_against_measurements": "This method missed its check: for six elements, differences between mean shifts were 0.32 V off, where 0.25 was allowed and predicting no change gives 0.44. That supports a large change's direction, and not its size. The other quantities are unchecked. Measured with Sc alone, in other stacks: −0.05 V for a whole film of its oxide, with fixed charge taken out (Adachi et al., ECS Transactions 11(4), 157, 2007). No measured shift was compared for V.", "limits": "There is no silicon channel, gate metal or fixed charge, and the layer was put at the interface by hand. The potentials have no explicit long-range electrostatics. PET-MAD's energies favour large dipoles more than r²SCAN's do, so it probably exaggerates differences between layers. The slab's free faces can set its gap. The melt's height is fixed by an assumed volume for each oxide, which the added thickness mostly repeats.", "note": "This is one small glass. Its step scatters from glass to glass by 0.6 to 1.2 V, depending on the layer, so only the mean of many is a prediction. A state's shares are as the DFT code divides it among the atoms, and another division would give other shares.", "zero_of_the_shifts": "The blank only adds HfO₂ to HfO₂, which should shift nothing, yet its vacuum step lies 0.26 ± 0.05 V from that of the stack with no layer, for an unknown cause. So the zero of these shifts is unsure by about that much, and those from the blank were mostly more negative than the measured ones. This layer's mean shift is negative from the blank and positive from the stack with no layer, so the calculation doesn't show which way it moves a threshold.", "threshold_shift_of_all_cells_V": {"mean": -0.127, "standard_error": 0.072, "cells": 121, "mean_from_the_stack_with_no_layer": 0.141}, "left_out_of_the_mean_because": "the gap was under 0.2 eV", "r2SCAN": {"vacuum_step_hafnia_less_silica_eV": -2.382, "slab_gap_eV": 0.019, "highest_filled_state_shares": {"O": 0.96, "Si": 0.03, "Hf": 0.0, "Sc": 0.0, "V": 0.0}, "lowest_empty_state_shares": {"O": 0.23, "Si": 0.0, "Hf": 0.03, "Sc": 0.01, "V": 0.73}, "threshold_shift_V": 0.823, "largest_force_left_eV_per_angstrom": 0.068, "dopants": {"Sc": {"effective_coordination_number": 4.42, "oxygen_bond_angstrom": 2.047, "share_of_its_oxygens_on_Si": 0.4, "share_of_its_oxygens_on_Hf": 0.2}, "V": {"effective_coordination_number": 3.85, "oxygen_bond_angstrom": 1.719, "share_of_its_oxygens_on_Si": 0.29, "share_of_its_oxygens_on_Hf": 0.42}}, "Si_O_Si_bridges": 42, "oxygens_on_one_Si": 12, "O_O_bonds": 0}, "structure_from_the_learned_potentials": {"cell_angstrom": [10.5, 10.5, 30.0], "elements": "O O Si O O O O Si Si O O Si O O O Si O O Si Si Si O O Si O O O Si O O Si Si O O O O O Si Si O O O Si Si O O Si O O Si O O O O O O O O O Si O Si Si O O O O Si Si O O Si O Hf O Hf O Hf Hf O O Hf Hf O O O O Hf O O O O O O O Hf O Hf O Hf O Hf O O Hf O O Hf O O O Hf O Hf O O O O O Hf O O O Hf O O O O Hf Hf O Hf Hf Hf O O O Hf O O O O O Hf O O O Sc V V Sc O V O O O V O O O O O O V V O O O O O", "tags": "01110100010100111001001000001100110001001010111011101010000110101111011111221112112122221122211211111212211122222222111112111212122112122221122211111111111111111111111111", "positions_angstrom": [[2.293, 9.936, 7.401], [8.028, 0.538, 9.986], [6.039, 10.054, 12.443], [2.785, 5.626, 10.86], [10.026, 10.475, 7.606], [2.722, 4.175, 13.008], [7.614, 9.796, 6.297], [3.198, 8.731, 6.807], [0.568, 2.601, 8.874], [1.876, 7.694, 15.239], [9.346, 1.275, 5.509], [6.39, 4.832, 13.753], [1.461, 1.271, 8.882], [9.196, 4.045, 5.641], [5.191, 0.732, 15.843], [7.741, 7.526, 12.972], [6.634, 6.402, 13.329], [6.15, 9.936, 8.453], [1.002, 10.329, 8.3], [6.67, 0.564, 15.236], [3.392, 6.002, 7.683], [3.493, 7.612, 7.959], [0.859, 6.107, 12.612], [0.441, 7.893, 6.006], [5.853, 1.203, 6.491], [0.282, 7.858, 7.648], [1.754, 5.787, 7.749], [6.083, 5.442, 6.948], [8.936, 7.077, 11.989], [3.933, 1.878, 13.144], [0.398, 6.431, 8.458], [9.341, 2.633, 6.43], [9.49, 4.634, 11.524], [3.793, 3.197, 10.825], [2.081, 8.043, 5.734], [0.166, 2.857, 7.332], [4.703, 9.292, 6.325], [2.992, 4.285, 9.923], [6.062, 10.117, 6.836], [10.09, 9.16, 5.425], [3.791, 5.99, 16.229], [6.029, 2.026, 8.952], [2.431, 5.665, 12.427], [9.2, 10.286, 6.201], [0.871, 9.433, 9.691], [1.516, 3.742, 9.536], [0.856, 9.911, 11.234], [9.614, 5.577, 7.863], [6.72, 0.458, 13.613], [3.998, 3.323, 12.429], [9.743, 2.5, 9.761], [6.267, 6.156, 8.391], [6.983, 8.756, 12.271], [4.55, 5.86, 6.482], [10.217, 0.527, 11.453], [10.116, 6.56, 5.494], [7.469, 5.895, 6.175], [5.995, 3.833, 6.952], [8.076, 2.392, 7.41], [6.454, 0.571, 9.587], [5.39, 4.096, 12.716], [9.087, 5.544, 6.286], [9.095, 1.439, 10.767], [3.85, 4.76, 8.652], [0.627, 8.826, 12.404], [3.41, 6.633, 13.282], [5.754, 0.3, 11.033], [10.134, 6.111, 11.492], [6.465, 2.39, 7.434], [8.454, 2.284, 11.996], [0.226, 6.519, 10.055], [9.01, 3.616, 12.685], [6.218, 4.472, 20.846], [7.891, 5.648, 20.434], [4.57, 0.49, 22.566], [8.062, 1.752, 24.144], [6.004, 3.658, 17.766], [1.173, 5.651, 20.316], [5.601, 5.593, 17.005], [6.308, 2.903, 24.573], [7.6, 6.196, 16.14], [7.989, 1.0, 20.349], [9.809, 4.338, 23.042], [0.164, 9.78, 15.788], [4.57, 5.74, 22.56], [9.816, 0.462, 24.519], [1.059, 0.496, 22.561], [4.564, 7.0, 24.142], [8.396, 2.055, 18.691], [0.253, 6.978, 18.939], [9.818, 8.153, 24.571], [8.066, 8.468, 22.758], [4.567, 8.467, 22.753], [6.389, 9.882, 20.957], [9.609, 3.854, 16.529], [4.563, 1.752, 24.144], [6.114, 1.84, 20.107], [4.878, 3.405, 19.534], [8.36, 7.483, 19.784], [7.837, 3.027, 17.227], [4.956, 9.706, 18.796], [1.06, 1.753, 24.143], [2.776, 9.878, 16.921], [1.059, 3.22, 22.752], [1.062, 7.003, 24.138], [2.723, 10.049, 20.92], [3.312, 3.329, 17.946], [9.805, 5.838, 17.503], [6.319, 0.462, 24.516], [4.562, 3.214, 22.75], [2.812, 5.71, 24.504], [9.815, 9.59, 23.045], [8.058, 5.746, 22.561], [2.811, 4.333, 23.039], [8.06, 3.219, 22.754], [1.054, 5.743, 22.558], [8.129, 9.93, 18.987], [1.646, 3.991, 15.773], [1.248, 2.344, 19.157], [6.606, 8.592, 19.361], [2.941, 4.606, 20.817], [2.813, 8.15, 24.57], [8.229, 5.05, 18.465], [4.52, 0.36, 20.457], [9.775, 4.957, 20.868], [6.313, 5.711, 24.517], [9.784, 1.674, 20.872], [6.313, 8.152, 24.575], [4.218, 6.306, 20.61], [6.318, 9.586, 23.047], [8.07, 0.495, 22.563], [0.969, 0.757, 20.481], [9.822, 8.77, 19.155], [6.311, 4.337, 23.044], [1.251, 1.711, 16.685], [9.81, 2.904, 24.571], [2.813, 0.461, 24.512], [8.064, 7.0, 24.146], [2.812, 2.902, 24.569], [7.036, 9.55, 15.913], [0.929, 4.763, 18.324], [1.065, 8.47, 22.748], [9.809, 5.712, 24.514], [2.816, 9.586, 23.045], [8.539, 7.989, 14.377], [3.579, 2.012, 20.124], [10.302, 3.433, 13.692], [4.786, 9.586, 16.764], [1.698, 3.166, 17.781], [3.218, 0.277, 12.972], [0.297, 8.426, 14.264], [6.233, 7.676, 17.467], [1.246, 0.018, 16.865], [9.148, 7.931, 17.148], [2.329, 0.128, 11.501], [4.547, 9.625, 12.947], [7.776, 7.888, 16.135], [7.672, 1.686, 15.786], [2.221, 10.384, 14.163], [10.397, 5.985, 15.458], [6.06, 7.118, 20.558], [10.126, 9.602, 20.888], [7.878, 4.199, 13.661], [3.418, 7.117, 14.988], [0.166, 4.297, 15.183], [2.491, 7.149, 20.42], [5.841, 4.644, 15.239], [4.581, 8.276, 15.225], [0.649, 10.253, 18.559], [4.653, 5.485, 18.846]]}, "structure_after_r2SCAN": {"cell_angstrom": [10.5, 10.5, 30.0], "elements": "O O Si O O O O Si Si O O Si O O O Si O O Si Si Si O O Si O O O Si O O Si Si O O O O O Si Si O O O Si Si O O Si O O Si O O O O O O O O O Si O Si Si O O O O Si Si O O Si O Hf O Hf O Hf Hf O O Hf Hf O O O O Hf O O O O O O O Hf O Hf O Hf O Hf O O Hf O O Hf O O O Hf O Hf O O O O O Hf O O O Hf O O O O Hf Hf O Hf Hf Hf O O O Hf O O O O O Hf O O O Sc V V Sc O V O O O V O O O O O O V V O O O O O", "tags": "01110100010100111001001000001100110001001010111011101010000110101111011111221112112122221122211211111212211122222222111112111212122112122221122211111111111111111111111111", "positions_angstrom": [[2.293, 9.936, 7.401], [7.963, 0.509, 10.003], [5.877, 10.053, 12.358], [2.685, 5.701, 10.778], [10.026, 10.475, 7.606], [2.697, 4.369, 13.018], [7.614, 9.796, 6.297], [3.198, 8.731, 6.807], [0.568, 2.601, 8.874], [1.776, 7.685, 15.246], [9.346, 1.275, 5.509], [6.433, 4.861, 13.838], [1.461, 1.271, 8.882], [9.196, 4.045, 5.641], [4.968, 0.96, 15.636], [7.595, 7.586, 12.949], [6.536, 6.454, 13.444], [6.15, 9.936, 8.453], [1.002, 10.329, 8.3], [6.457, 0.716, 15.076], [3.392, 6.002, 7.683], [3.493, 7.612, 7.959], [0.737, 6.112, 12.564], [0.441, 7.893, 6.006], [5.853, 1.203, 6.491], [0.282, 7.858, 7.648], [1.754, 5.787, 7.749], [6.083, 5.442, 6.948], [8.832, 7.084, 12.034], [3.825, 2.006, 13.165], [0.398, 6.431, 8.458], [9.341, 2.633, 6.43], [9.409, 4.672, 11.353], [3.797, 3.328, 10.886], [2.081, 8.043, 5.734], [0.166, 2.857, 7.332], [4.703, 9.292, 6.325], [2.966, 4.325, 9.917], [6.062, 10.117, 6.836], [10.09, 9.16, 5.425], [3.892, 5.95, 15.828], [6.029, 2.026, 8.952], [2.333, 5.797, 12.339], [9.2, 10.286, 6.201], [0.862, 9.454, 9.711], [1.5, 3.742, 9.549], [0.788, 9.902, 11.269], [9.614, 5.577, 7.863], [6.596, 0.485, 13.478], [3.946, 3.458, 12.492], [9.753, 2.435, 9.768], [6.267, 6.156, 8.391], [6.769, 8.72, 12.172], [4.55, 5.86, 6.482], [10.086, 0.449, 11.499], [10.116, 6.56, 5.494], [7.469, 5.895, 6.175], [5.995, 3.833, 6.952], [8.076, 2.392, 7.41], [6.405, 0.57, 9.576], [5.341, 4.163, 12.887], [9.087, 5.544, 6.286], [9.041, 1.403, 10.76], [3.85, 4.76, 8.652], [0.603, 8.792, 12.423], [3.246, 6.903, 13.09], [5.611, 0.304, 10.959], [10.02, 6.157, 11.437], [6.465, 2.39, 7.434], [8.385, 2.311, 11.937], [0.16, 6.609, 10.039], [8.976, 3.663, 12.534], [5.885, 4.721, 20.699], [7.579, 5.879, 20.271], [4.267, 0.72, 22.401], [7.759, 1.982, 23.98], [5.694, 3.78, 17.747], [0.865, 5.819, 20.115], [5.504, 5.739, 16.967], [6.005, 3.133, 24.409], [7.438, 6.439, 16.055], [7.68, 1.244, 20.144], [9.505, 4.568, 22.878], [0.024, 9.823, 15.61], [4.266, 5.97, 22.395], [9.512, 0.692, 24.354], [0.756, 0.726, 22.396], [4.261, 7.23, 23.977], [7.973, 2.3, 18.488], [-0.065, 7.137, 18.808], [9.515, 8.383, 24.407], [7.762, 8.698, 22.594], [4.264, 8.697, 22.588], [6.098, 10.099, 20.809], [9.296, 4.09, 16.323], [4.26, 1.982, 23.98], [5.763, 2.067, 20.056], [4.524, 3.597, 19.425], [8.094, 7.718, 19.702], [7.474, 3.231, 16.941], [4.732, 9.963, 18.63], [0.757, 1.983, 23.979], [2.538, 10.063, 16.867], [0.756, 3.45, 22.587], [0.758, 7.233, 23.974], [2.433, 10.227, 20.769], [2.993, 3.534, 17.795], [9.463, 6.07, 17.307], [6.016, 0.692, 24.352], [4.259, 3.444, 22.585], [2.509, 5.94, 24.339], [9.512, 9.82, 22.88], [7.755, 5.976, 22.396], [2.508, 4.563, 22.875], [7.757, 3.449, 22.589], [0.751, 5.973, 22.394], [7.874, 10.146, 18.845], [1.358, 4.247, 15.651], [0.91, 2.523, 18.956], [6.356, 8.811, 19.221], [2.679, 4.785, 20.638], [2.509, 8.38, 24.405], [7.854, 5.32, 18.287], [4.223, 0.558, 20.294], [9.464, 5.159, 20.708], [6.01, 5.94, 24.353], [9.492, 1.863, 20.658], [6.009, 8.382, 24.41], [3.935, 6.507, 20.433], [6.015, 9.816, 22.883], [7.767, 0.725, 22.398], [0.693, 0.952, 20.299], [9.563, 8.968, 18.994], [6.008, 4.567, 22.879], [0.982, 1.895, 16.484], [9.507, 3.134, 24.407], [2.509, 0.691, 24.347], [7.761, 7.23, 23.981], [2.508, 3.132, 24.405], [6.744, 9.759, 15.856], [0.594, 4.942, 18.14], [0.762, 8.7, 22.583], [9.506, 5.942, 24.349], [2.512, 9.816, 22.88], [8.356, 8.222, 14.285], [3.21, 2.162, 19.932], [10.271, 3.509, 13.542], [4.542, 9.838, 16.619], [1.384, 3.35, 17.598], [3.112, 0.411, 13.012], [0.102, 8.284, 14.246], [6.003, 7.843, 17.399], [1.016, 0.184, 16.673], [8.972, 8.16, 17.029], [2.183, 0.239, 11.57], [4.392, 9.708, 12.918], [7.538, 8.137, 16.024], [7.496, 1.817, 15.584], [2.174, 10.577, 14.257], [10.111, 6.218, 15.229], [5.767, 7.342, 20.41], [9.883, 9.796, 20.729], [7.917, 4.322, 13.535], [3.321, 7.231, 14.828], [-0.1, 4.496, 15.002], [2.195, 7.312, 20.239], [6.159, 4.495, 15.39], [4.396, 8.441, 15.162], [0.363, 10.453, 18.359], [4.37, 5.708, 18.666]]}, "run_times": ["melt and quench of 2 cells with the learned potential PET-MAD, 64 runs (170 atoms): 3,135 to 6,532 s each on 4 vCPUs (AMD EPYC).", "r²SCAN relaxation, 127 runs (170 atoms): 95 to 1,466 s each on 16 vCPUs (AMD EPYC, Intel Xeon).", "HSE06 single point, 4 runs (170 atoms): 606 to 835 s each on 16 vCPUs (AMD EPYC)."]}